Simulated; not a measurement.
{"formula": "RbHgBrF2", "space_group": "P2_1/m", "property": "orbital make-up of the electronic states", "method": {"name": "r²SCAN+rVV10, with Löwdin's projections of the states", "program": "our DFT code", "known_error": "In our tests on 61 crystals, our DFT code and VASP agreed within 0.05 eV on a centre and 1 point on a share nine times in ten, but another choice of orbitals often changes a share by 10 to 60% of itself, and typically moves a centre by 0.1 eV, or by 0.3 for an early metal's d and 0.7 for a metal's p."}, "notes": ["Our DFT code projects the states on free atoms' orbitals, made orthogonal by Löwdin's method, and our own script averages over energy, so counts and shares are approximate.", "A shell's centre is the mean energy of the middle 80% of its filled states, over all its element's atoms, and its marks are the means around their 10% and 90% points. Its count includes its share of the bonds, so a formally empty shell has one too.", "What a shell has below the lowest energy that is counted, as in the 2s bands of N, O and F, is left out, so its count can be short.", "Energies are from the valence-band top, and states are counted down to −12 eV, or −17 for Rb 4p and Hg 5d. A shell may have gaps between its marks, so its centre is a mean and needn't be a level. Weight in a distant band can pull a mark far out, and the centre too.", "The shares of the highest filled and the lowest empty state are means over any states that are degenerate with them. Those within 0.3 eV can differ, since a flatter band nearby can outweigh that state.", "These states are calculated without spin–orbit coupling, which would split Br 4p, Hg 5d and Rb 4p.", "The remaining notes are on the crystal's structure and ground state.", "The gap of a halide in r²SCAN+rVV10 is typically 25 to 35% too narrow, by our tests."], "caution": "Some of these results are doubtful; see the notes after them.", "structure": {"cell": {"a": 6.394, "b": 4.604, "c": 8.298, "beta": 99.67}, "sites": [["Rb", "2e", 0.2124, 0.25, 0.4096], ["Hg", "2e", 0.1858, 0.25, 0.913], ["Br", "2e", 0.5328, 0.25, 0.8101], ["F", "2e", 0.9866, 0.25, 0.6571], ["F", "2e", 0.9817, 0.25, 0.0938]], "relaxed_in": "r²SCAN+rVV10", "starting_structure": "a calculated one from the Alexandria database"}, "values": {"filled_shells": {"Rb 4p": {"electrons_per_atom": 6.0, "centre_eV": -8.0, "lower_mark_eV": -8.1, "upper_mark_eV": -7.8}, "Hg 5d": {"electrons_per_atom": 9.9, "centre_eV": -4.45, "lower_mark_eV": -5.4, "upper_mark_eV": -2.0}, "Br 4p": {"electrons_per_atom": 5.5, "centre_eV": -1.02, "lower_mark_eV": -3.4, "upper_mark_eV": -0.2}, "F 2p": {"electrons_per_atom": 5.8, "centre_eV": -1.88, "lower_mark_eV": -4.6, "upper_mark_eV": -0.8}}, "shares_within_0.3_eV_of_the_valence_band_top_percent": {"Br 4p": 55, "F 2p": 28, "Hg 5d": 14, "the rest": 4}, "shares_within_0.3_eV_of_the_conduction_band_bottom_percent": {"Br 4p": 15, "F 2p": 11, "Hg 5d": 3, "the rest": 72}, "shares_of_the_highest_filled_state_percent": {"Br 4p": 55, "F 2p": 26, "Hg 5d": 15, "the rest": 4}, "shares_of_the_lowest_empty_state_percent": {"Br 4p": 13, "F 2p": 9, "Hg 5d": 3, "the rest": 75}}, "ground_state": {"method": "r²SCAN+rVV10", "program": "our DFT code", "energy_above_hull_meV_per_atom": 45, "magnetic_order": "none"}, "notes_on_the_results": {"notes": ["The highest energy at which Rb 4p holds most of the states is −7.86 eV, and the next band begins 2.10 eV above that.", "The rest of the states lies in shells that aren't named, such as most elements' outer s, or in no orbital, as between the atoms. At the conduction-band bottom it is so large that the named shells are a poor description. Most metals' empty p shells aren't projected on, so their neighbours' counts and shares take in part of that weight."]}, "run_times": {"this_property": ["Our DFT code, r²SCAN+rVV10 single point with density of states (10 atoms, 72 k-points, 756-point k-mesh for the density of states): 22 s on 16 vCPUs (Intel Xeon)."]}}